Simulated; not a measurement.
{"formula": "Ac4NiRhBr2", "space_group": "P2/m", "property": "orbital make-up of the electronic states", "method": {"name": "r²SCAN+rVV10, with Löwdin's projections of the states", "program": "our DFT code", "known_error": "In our tests on 61 crystals, our DFT code and VASP agreed within 0.05 eV on a centre and 1 point on a share nine times in ten, but another choice of orbitals often changes a share by 10 to 60% of itself, and typically moves a centre by 0.1 eV, or by 0.3 for an early metal's d and 0.7 for a metal's p."}, "notes": ["Our DFT code projects the states on free atoms' orbitals, made orthogonal by Löwdin's method, and our own script averages over energy, so counts and shares are approximate.", "A shell's centre is the mean energy of the middle 80% of its filled states, over all its element's atoms, and its marks are the means around their 10% and 90% points. Its count includes its share of the bonds, so a formally empty shell has one too.", "Energies are from the Fermi level, and states are counted down to −12 eV, or −17 for Ac 6d and Br 4p. A shell may have gaps between its marks, so its centre is a mean and needn't be a level. Weight in a distant band can pull a mark far out, and the centre too.", "Densities of states are of both spins, and are converged to about 5%, except beside narrow peaks and in dips. Those at the Fermi level are averaged over about 0.1 eV, so beside a steep edge they take in its tail.", "The rest of the states lies in shells that aren't named, such as most elements' outer s, or in no orbital, as between the atoms. Most metals' empty p shells aren't projected on, so their neighbours' counts and shares take in part of that weight.", "The d shell of Ac is wide enough to take in part of the neighbours' states, so its weight in the filled states and at the Fermi level can be too high.", "The f shell of Ac is empty in the free atom, so its count is mixed in from other states, and its weight in the filled states and at the Fermi level depends much on the projection.", "These states are calculated without spin–orbit coupling, which would split Br 4p."], "structure": {"cell": {"a": 7.436, "b": 4.291, "c": 8.53, "beta": 106.97}, "sites": [["Ac", "2m", 0.266, 0, 0.8045], ["Ac", "2n", 0.2301, 0.5, 0.1943], ["Ni", "1a", 0, 0, 0], ["Rh", "1e", 0.5, 0.5, 0], ["Br", "1f", 0, 0.5, 0.5], ["Br", "1g", 0.5, 0, 0.5]], "relaxed_in": "r²SCAN+rVV10", "starting_structure": "a calculated one from the Alexandria database"}, "values": {"filled_shells": {"Ac 6d": {"electrons_per_atom": 2.0, "centre_eV": -2.35, "lower_mark_eV": -6.4, "upper_mark_eV": -0.5}, "Ac 5f": {"electrons_per_atom": 0.3, "centre_eV": -2.6, "lower_mark_eV": -5.8, "upper_mark_eV": -0.5}, "Ni 3d": {"electrons_per_atom": 8.8, "centre_eV": -2.23, "lower_mark_eV": -2.5, "upper_mark_eV": -2.1}, "Rh 4d": {"electrons_per_atom": 8.3, "centre_eV": -2.89, "lower_mark_eV": -3.4, "upper_mark_eV": -2.4}, "Br 4p": {"electrons_per_atom": 5.3, "centre_eV": -5.82, "lower_mark_eV": -6.3, "upper_mark_eV": -5.0}}, "states_at_the_fermi_level_per_eV_per_atom": 0.49, "mean_states_per_eV_per_atom_in_ranges_from_the_fermi_level": {"−1.5 to 0 eV": 0.38, "−0.3 to 0 eV": 0.39, "0 to 0.3 eV": 0.62, "0 to 1.5 eV": 0.92}, "shares_at_the_fermi_level_percent": {"Ac 6d": 66, "Ac 5f": 11, "Ni 3d": 2, "Br 4p": 2, "Rh 4d": 2, "the rest": 18}, "states_at_the_fermi_level_per_eV_per_atom_of_its_element": {"Ac 6d": 0.65, "Ac 5f": 0.1, "Ni 3d": 0.08, "Rh 4d": 0.062, "Br 4p": 0.033}}, "ground_state": {"method": "r²SCAN+rVV10", "program": "our DFT code", "energy_above_hull_meV_per_atom": 0, "magnetic_order": "none"}, "notes_on_the_results": {"notes": ["Within 1.5 eV of the Fermi level the density of states, per eV and atom and averaged over about 0.1 eV, is highest (1.34) at +0.75 eV. Within 1.5 eV of the Fermi level it is lowest (0.16) at −0.35 eV."]}, "run_times": {"this_property": ["Our DFT code, r²SCAN+rVV10 single point with density of states (8 atoms, 200 k-points, 1,080-point k-mesh for the density of states): 2.2 min on 16 vCPUs (Intel Xeon)."]}}